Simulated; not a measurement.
{"formula": "La3Zn2In2", "space_group": "C2/m", "property": "magnetic ordering temperature, exchange couplings and magnons", "method": {"name": "r²SCAN linear response, with a classical Monte Carlo", "program": "The DFT code and UppASD 6.0.2"}, "notes": ["The spins are turned slightly, with all the electrons free to relax, and the energy is mapped on E = −Σ J e·e over pairs of unit vectors, so a positive J favours parallel spins.", "The response is on a k-mesh of 525 points, with 82 empty bands and a smearing of 0.1 eV.", "The model leaves out anisotropy, which can hold a collinear order against a small gain.", "The Curie–Weiss temperature is much rougher than an ordering temperature, and can have the wrong sign where couplings compete.", "A coupling's neighbours are the number of such pairs that an atom of its first site has, on average.", "An element's sites are numbered as they come in the structure."], "caution": "Some of these results are doubtful; see the notes after them.", "structure": {"cell": {"a": 12.472, "b": 4.027, "c": 8.677, "beta": 113.71}, "sites": [["La", "2a", 0, 0, 0], ["La", "4i", 0.1979, 0, 0.6572], ["Zn", "4i", 0.3138, 0, 0.0579], ["In", "4i", 0.4713, 0, 0.6601]], "relaxed_in": "r²SCAN", "starting_structure": "a calculated one from the Alexandria database"}, "values": {"curie_temperature_K": null, "mean_field_temperature_K": null, "curie_weiss_temperature_K": 78, "model_keeps_the_order": false, "magnon_bandwidth_meV": null, "mean_spins_with_what_they_induce_μB": {"La1": 0.33, "La2": 0.36}, "chief_couplings": [{"pair": "La2–La2", "distance_Å": 4.0, "neighbours": 2, "J_meV": 4.73}, {"pair": "La2–La2", "distance_Å": 4.03, "neighbours": 2, "J_meV": 4.0}, {"pair": "La2–La2", "distance_Å": 4.58, "neighbours": 1, "J_meV": 3.23}, {"pair": "La2–La2", "distance_Å": 6.96, "neighbours": 2, "J_meV": -1.21}, {"pair": "La1–La1", "distance_Å": 4.03, "neighbours": 2, "J_meV": 1.77}, {"pair": "La1–La2", "distance_Å": 4.25, "neighbours": 4, "J_meV": 0.89}, {"pair": "La1–La2", "distance_Å": 4.57, "neighbours": 2, "J_meV": 1.69}]}, "ground_state": {"method": "r²SCAN", "program": "dft", "energy_above_hull_meV_per_atom": 61, "magnetic_order": "ferromagnetic", "kind_of_order_is_decided_in_this_method": false}, "notes_on_the_results": {"notes": ["No d or f shell in it has a moment of over 0.25 μB, so the model takes the atoms with the largest moments for its spins. Such moments needn't act as rigid spins, so its temperatures may be far off.", "In this calculation it is a metal.", "All of one atom's couplings add up to: La1 +18.0, La2 +21.0 meV. The model fades them out between 7 and 14 Å, and each sum is of the faded ones, though the chief couplings are given whole. Couplings that aren't listed change these sums markedly.", "Cooled in UppASD, the model ends in a spiral with a period of about 30 Å, 0.22 meV per spin below this order. That gain is 2.1% of the cooled state's energy. In that state the La1–La2 pairs at 4.25 Å that are parallel in this order have a mean cosine of +0.60, and the La2–La2 pairs at 8.51 Å that are parallel in this order have a mean cosine of −0.28.", "In a classical Monte Carlo (UppASD) the cooled state orders at 48 K, against 82 K in mean field. Since that state isn't the collinear order that was calculated, neither of its temperatures is given as a value. Moments this small change their size as they turn, which the model leaves out, so the temperatures may be wrong by a factor of two or more.", "The remaining notes are on the crystal's structure and ground state.", "Started from a learned potential's guess instead, DFT relaxes the crystal into another form, with space group C2/m and 28.24 Å³ per atom, which is 9 meV per atom lower, and which the energy above the hull doesn't count.", "The magnetic order is undecided, since a rougher run with opposed spins, which are slight within the atomic spheres, ended near or below parallel spins and wasn't followed up. DFT often gives a metal weak moments that the real one lacks, so this one's may not be real."]}, "run_times": {"this_property": ["r²SCAN single point (7 atoms, 81 k-points, spin-polarised, light settings): 17 s on 4 vCPUs (AMD EPYC).", "r²SCAN single point with exchange couplings (7 atoms, 525 k-points, spin-polarised): 55 min on 16 vCPUs (Intel Xeon).", "UppASD, classical Heisenberg Monte Carlo temperature scan with the model's ground state (3 spins and 262 couplings per cell, supercells of some thousands of spins): 54 s on 16 vCPUs (AMD EPYC).", "Together these used 15 vCPU-hours."]}}